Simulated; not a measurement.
{"formula": "Sm3TlC", "space_group": "Pm-3m", "property": "orbital make-up of the electronic states", "method": {"name": "r²SCAN, with Löwdin's projections of the states", "program": "our DFT code", "known_error": "In our tests on 61 crystals, our DFT code and VASP agreed within 0.05 eV on a centre and 1 point on a share nine times in ten, but another choice of orbitals often changes a share by 10 to 60% of itself, and typically moves a centre by 0.1 eV, or by 0.3 for an early metal's d and 0.7 for a metal's p."}, "notes": ["Our DFT code projects the states on free atoms' orbitals, made orthogonal by Löwdin's method, and our own script averages over energy, so counts and shares are approximate.", "A shell's centre is the mean energy of the middle 80% of its filled states, over all its element's atoms, and its marks are the means around their 10% and 90% points. Its count includes its share of the bonds, so a formally empty shell has one too.", "Energies are from the Fermi level, and states are counted down to −17 eV. A shell may have gaps between its marks, so its centre is a mean and needn't be a level. Weight in a distant band can pull a mark far out, and the centre too.", "Densities of states are of both spins, and are converged to about 5%, except beside narrow peaks and in dips. Those at the Fermi level are averaged over about 0.1 eV, so beside a steep edge they take in its tail.", "The rest of the states lies in shells that aren't named, such as most elements' outer s, or in no orbital, as between the atoms. Most metals' empty p shells aren't projected on, so their neighbours' counts and shares take in part of that weight.", "The d shell of Sm is wide enough to take in part of the neighbours' states, so its weight in the filled states and at the Fermi level can be too high.", "These states are calculated without spin–orbit coupling, which would split Tl 6p.", "The remaining notes are on the crystal's structure and ground state.", "Sm is calculated as trivalent, with its 4f electrons held in the core, so their moment and levels are left out. Its PAW file is pslibrary's, regenerated with an added f projector that was set by agreement with VASP.", "The ground state's values with spin–orbit coupling are our DFT code's without it, plus the changes that VASP finds in r²SCAN, since our DFT code can't add it with our PAW files that hold 4f electrons in the core."], "caution": "The crystal's structure or ground state is in some doubt; see the notes after the results.", "values": {"filled_shells": {"Sm 5d": {"electrons_per_atom": 1.9, "centre_eV": null, "lower_mark_eV": null, "upper_mark_eV": -0.4}, "Tl 6s": {"electrons_per_atom": 1.4, "centre_eV": -6.23, "lower_mark_eV": -6.6, "upper_mark_eV": -5.6}, "Tl 6p": {"electrons_per_atom": 2.6, "centre_eV": -0.96, "lower_mark_eV": -2.3, "upper_mark_eV": -0.4}, "C 2p": {"electrons_per_atom": 3.2, "centre_eV": -1.79, "lower_mark_eV": -3.0, "upper_mark_eV": -0.7}}, "states_at_the_fermi_level_per_eV_per_atom": 0.18, "mean_states_per_eV_per_atom_in_ranges_from_the_fermi_level": {"−1.5 to 0 eV": 0.98, "−0.3 to 0 eV": 0.26, "0 to 0.3 eV": 0.24, "0 to 1.5 eV": 0.42}, "shares_at_the_fermi_level_percent": {"Sm 5d": 55, "C 2p": 27, "Tl 6p": 14, "the rest": 5}, "states_at_the_fermi_level_per_eV_per_atom_of_its_element": {"Sm 5d": 0.17, "Tl 6s": 0.002, "Tl 6p": 0.12, "C 2p": 0.25}}, "structure": {"cell": {"a": 5.039}, "sites": [["Sm", "3c", 0, 0.5, 0.5], ["Tl", "1a", 0, 0, 0], ["C", "1b", 0.5, 0.5, 0.5]], "relaxed_in": "r²SCAN", "starting_structure": "a calculated one from the Materials Project"}, "ground_state": {"method": "r²SCAN", "program": "our DFT code", "energy_above_hull_meV_per_atom": 0, "magnetic_order_without_4f_moments": "none"}, "notes_on_the_results": {"notes": ["Part of Sm 5d lies far down, among the s bands, which pull its lower mark down to −6.7 eV, and can pull its centre too, which comes out at −1.70 eV, so neither is given as a value.", "Within 1.5 eV of the Fermi level the density of states, per eV and atom and averaged over about 0.1 eV, is highest (1.49) at −0.50 eV. It stays above half of that from −1.33 to −0.33 eV. Within 1.5 eV of the Fermi level it is lowest (0.15) at −0.05 eV.", "The remaining notes are on the crystal's structure and ground state.", "The ground state's bands, in r²SCAN, touch or overlap only slightly, and that functional can close a real gap."]}, "run_times": {"this_property": ["Our DFT code, r²SCAN single point with density of states (5 atoms, 7×7×7 k-mesh, 13×13×13 k-mesh for the density of states): 12 s on 4 vCPUs (AMD EPYC)."]}}